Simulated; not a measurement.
{"formula": "Ba3Ag2Te4", "space_group": "C2/m", "property": "Seebeck coefficient against doping and temperature", "of": {"carriers": "electrons"}, "method": {"name": "Boltzmann equation at a constant relaxation time, on r²SCAN's bands with spin–orbit coupling and without rVV10", "program": "The DFT code and BoltzTraP2 26.3.1", "known_error": "In our only tests with gaps over 1 eV in r²SCAN, on three oxides and TiCoSb, whose gaps reach 2.2 eV, it fell short of all 14 measured coefficients, typically by a third."}, "notes": ["BoltzTraP2 interpolated the bands from 207 k-points that symmetry leaves distinct, and misses further points near the edges by about 2 meV.", "Each mass is that of one parabolic band with as many electrons and the same conductivity or Seebeck coefficient.", "The values without an axis are for grains of all orientations side by side. In so low a symmetry the axes are the conductivity's principal ones, which are found anew at each doping and temperature.", "While one sign of carrier conducts, the coefficient depends on how the relaxation time changes with energy, and not on its length. The second set of values has scattering in proportion to the density of states, which in doped crystals missed measurements by more, nearly always falling short, and sometimes had the wrong sign.", "The highest power factor is sought among the dopings of 10¹⁷ to 10²¹ per cm³ that give the coefficient the carriers' own sign, and leave the Fermi level within 0.5 eV of the gap.", "Doping only moves the Fermi level in the static crystal's bands, which is crude at 10²¹ per cm³. Phonon drag and polarons are left out, and whether the crystal can be so doped or so heated isn't calculated.", "The remaining notes are on the crystal's structure and ground state.", "r²SCAN+rVV10 puts Cu's and Ag's filled d levels too high, so such a compound's gap is typically 0.6 to 1.1 eV too narrow, and can close.", "With spin–orbit coupling a gap in r²SCAN+rVV10 is usually too narrow, so it needn't be nearer the real one than the gap without."], "values": {"net_doping_per_cm3": [1e+18, 1e+19, 1e+20, 1e+21], "seebeck_coefficient_microvolt_per_K": {"300 K": [-454, -262, -107, -25], "600 K": [-553, -356, -172, -50], "900 K": [-606, -408, -217, -76]}, "seebeck_coefficient_with_scattering_by_density_of_states_microvolt_per_K": {"300 K": [-389, -199, -63, 12], "600 K": [-491, -296, -126, 11], "900 K": [-548, -351, -165, -2]}, "seebeck_coefficient_by_axis_microvolt_per_K": {"best conducting": {"300 K": [-453, -261, -105, -29], "600 K": [-551, -354, -170, -52], "900 K": [-605, -407, -217, -75]}, "second": {"300 K": [-472, -280, -125, -7], "600 K": [-572, -375, -185, -29], "900 K": [-614, -416, -221, -57]}, "third": {"300 K": [-420, -225, -54, -80], "600 K": [-498, -301, -120, -134], "900 K": [-574, -378, -203, -168]}}, "conductivity_over_relaxation_time_1e18_per_ohm_m_s": {"300 K": [0.051, 0.5, 4.7, 31], "600 K": [0.046, 0.46, 4.4, 30], "900 K": [0.042, 0.42, 4.0, 28]}, "conductivity_over_relaxation_time_by_axis_1e18_per_ohm_m_s": {"best conducting": {"300 K": [0.1, 1.0, 9.3, 64], "600 K": [0.092, 0.92, 8.7, 61], "900 K": [0.083, 0.83, 7.9, 57]}, "second": {"300 K": [0.034, 0.34, 3.7, 25], "600 K": [0.036, 0.37, 3.7, 24], "900 K": [0.035, 0.35, 3.5, 23]}, "third": {"300 K": [0.015, 0.15, 0.9, 4.0], "600 K": [0.0096, 0.093, 0.68, 4.7], "900 K": [0.007, 0.069, 0.58, 5.3]}}, "undoped_seebeck_coefficient_microvolt_per_K": {"900 K": -214}, "undoped_seebeck_coefficient_with_scattering_by_density_of_states_microvolt_per_K": {"900 K": -371}, "undoped_seebeck_coefficient_by_axis_microvolt_per_K": {"best conducting": {"900 K": -435}, "second": {"900 K": -163}, "third": {"900 K": 566}}, "undoped_conductivity_over_relaxation_time_1e18_per_ohm_m_s": {"900 K": 0.00058}, "undoped_conductivity_over_relaxation_time_by_axis_1e18_per_ohm_m_s": {"best conducting": {"900 K": 0.00098}, "second": {"900 K": 0.00051}, "third": {"900 K": 0.00024}}, "undoped_carriers_of_each_sign_per_cm3": {"900 K": 8500000000000000.0}, "fermi_level_above_the_conduction_band_bottom_eV": {"300 K": [-0.07, -0.01, 0.09, 0.4], "600 K": [-0.2, -0.08, 0.07, 0.38], "900 K": [-0.36, -0.18, 0.02, 0.35]}, "conductivity_mass_in_electron_masses": {"300 K": [0.55, 0.56, 0.61, 0.9], "600 K": [0.61, 0.61, 0.65, 0.93], "900 K": [0.67, 0.68, 0.7, 1.0]}, "seebeck_mass_in_electron_masses": {"300 K": [0.74, 0.75, 0.84, 0.84], "600 K": [0.79, 0.79, 0.81, 0.85], "900 K": [0.8, 0.8, 0.8, 0.88]}, "highest_power_factor_over_relaxation_time_1e10_W_per_m_K2_s": {"300 K": 5.4, "600 K": 13, "900 K": 21}, "doping_at_that_power_factor_per_cm3": {"300 K": 9e+19, "600 K": 1e+20, "900 K": 2e+20}, "seebeck_coefficient_at_that_power_factor_microvolt_per_K": {"300 K": -115, "600 K": -152, "900 K": -156}, "gap_of_these_bands_eV": 1.47}, "structure": {"cell": {"a": 15.866, "b": 4.638, "c": 10.136, "beta": 123.75}, "sites": [["Ag", "4i", 0.3076, 0, 0.6138], ["Ba", "2a", 0, 0, 0], ["Ba", "4i", 0.3663, 0, 0.2836], ["Te", "4i", 0.0848, 0, 0.4021], ["Te", "4i", 0.3202, 0, 0.9065]], "relaxed_in": "r²SCAN+rVV10", "starting_structure": "a calculated one from the Alexandria database"}, "ground_state": {"method": "r²SCAN+rVV10", "program": "dft", "energy_above_hull_meV_per_atom": 32, "magnetic_order": "none"}, "notes_on_the_results": {"notes": ["The bands have a gap of 1.47 eV, against a gap of 1.69 eV without spin–orbit coupling.", "Within 0.3 eV of their bottom, the conduction bands have minima at the zone-boundary point k = (1, 0, 0) (one valley). Here k is in the reciprocal axes of the conventional cell. Valleys with a barrier of under 15 meV between them count as one.", "The undoped values hang on the gap, and the coefficient above all on the assumption that electrons and holes have the same relaxation time. At 900 K they hold only for a perfect crystal, since a real one's defects can outnumber so few carriers. At 300 and 600 K the gap is too wide for the sums to give them."]}, "run_times": {"this_property": ["r²SCAN single point, 2 runs (9 atoms): 12 s (36 k-points) and 19 s (135 k-points) on 4 vCPUs (AMD EPYC).", "r²SCAN single point with band energies (9 atoms, 36 k-points, bands at 86 k-points): 11 s on 16 vCPUs (AMD EPYC).", "r²SCAN single point with band energies (9 atoms, 36 k-points, bands at 27 k-points): 18 s on 4 vCPUs (AMD EPYC).", "r²SCAN+SOC single point with band energies, 3 runs (9 atoms, 36 k-points): from 16 s (bands at 40 k-points) to 33 s (bands at 123 k-points) on 16 vCPUs (AMD EPYC), summing to 76 s.", "BoltzTraP2, band interpolation and Boltzmann transport (9 atoms, 10 bands, 207 irreducible k-points): 4 s on 4 vCPUs (AMD EPYC).", "BoltzTraP2, band interpolation and search for valleys (9 atoms, 10 bands, 207 irreducible k-points): 3 s on 4 vCPUs (AMD EPYC).", "Together these used 27 vCPU-minutes."]}}